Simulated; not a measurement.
{"fragment": "AlCpCl2", "formula": "AlC5H5Cl2", "abbreviations": {"Cp": "cyclopentadienyl, C5H5"}, "face": "NiAl(100)", "about": "Part of a network of reactions for the thermal atomic layer deposition of NiAl on itself. The slab was cut from the crystal at rev-vdW-DF2's lattice (a = 2.881 Å), and is 8.6 Å thick, with its lowest 57% of atoms held and Al outermost. In rev-vdW-DF2 its surface energy is 26% above that of the lowest face that was tried, (110), at chemical potentials midway between those of the film's equilibria with its two neighbouring solids. In rev-vdW-DF2's tests of this slab with Cl, CO and an adatom, a finer k-mesh than the energies' moved an energy of adsorption by up to 0.02 eV (1.4%), a wider cell (where the site was the same) by 0.007 eV (0.4%), and more held layers by 0.03 eV (1.9%), where the percentages are of those energies' mean size.", "method": "Plane-wave PAW DFT. rev-vdW-DF2 made the structures and vibrations, from starts that learned potentials proposed, and r²SCAN+rVV10, optB88-vdW and RPBE are single points on those structures. optB88-vdW is close kin to rev-vdW-DF2, so their agreement shows little, and RPBE has no dispersion, so it binds large fragments too weakly. A star marks what is adsorbed. Each fragment is alone in its cell on a clean face, where a film that grows is crowded and rough. Energies are electronic, with no zero-point energy unless they say so. The slab is Al48Ni36, with its lowest 48 atoms held, in a cell of 1.00 nm² by 25 Å, with a dipole correction. Its k-mesh is 2×2 shifted for structures and 3×3 shifted for energies, which are extrapolated from a Gaussian smearing of 0.2 eV. Each energy had a search for lower electronic states. rev-vdW-DF2's also tested for a magnet, and the other methods have spin only where it found one. Free molecules and solids were relaxed in rev-vdW-DF2 too, in cells and meshes of their own, and each method has one cutoff for them and the slab. Atoms count as bonded within 1.22 times the sum of their covalent radii plus 0.1 Å, and hollows of different stacking aren't told apart. Wavenumbers are with the slab held still, so by the reduced mass the stretch of a bond to one of its atoms is too low, by up to about half where that atom is much the lighter.", "search": "The learned potential PET-MAD relaxed 112 starts, which were made by docking it at random sites. It then tried 96 changes to the lowest. Another learned potential relaxed 144 more starts. DFT relaxed 4 of the proposed structures.", "known_errors": ["Against 9 binding energies of H, O and small molecules on Ru, Rh and Ir, derived from measurements, the mean absolute error was 0.33 eV (29% of the mean size) in rev-vdW-DF2, 0.49 (43%) in r²SCAN+rVV10, 0.33 (29%) in optB88-vdW and 0.29 (25%) in RPBE. In rev-vdW-DF2, all of them were too strong. RPBE's error is mostly that of NH₃ and two alkanes, which it binds too weakly or not at all. In rev-vdW-DF2, 7 differences between them of over 0.2 eV (0.61 on average) were 25% off, and 100% had the right sign. So rev-vdW-DF2 missed our pass mark (0.2 eV and 25%, with differences under 50% off and 85% right in sign). Trends between faces are barely tested. No measured case had a halogen, a precursor or a large ligand, or was on Mo or a compound.", "In all 26 whole reactions that were checked against tabulated enthalpies (of metal halides, carbonyls and RuO₄), all four methods put the way from the gaseous precursor to the film too far uphill, by a mean 1.6 to 1.9 eV a molecule (47% to 57% of the mean size). Their spread doesn't show this error, and how it's shared among the steps is unknown.", "A random 75 early fragments were searched again, about three times as hard and from another seed. In rev-vdW-DF2 that found a state over 0.1 eV lower (3% of a mean formation energy) in 6 of them, by at most 0.8 eV. The larger ones among them had had about 50 to 65 starts on PET-MAD, where later ones have 112."], "first_starts_that_became_something_else_on_PET-MAD": {"Al(Cp)* + 2 Cl*": 38, "AlCpCl* + Cl*": 13, "Al(CHCHCHCHCH)Cl2*": 3}, "adsorption_energy_eV": {"reaction": "AlCpCl2(g) → AlCpCl2*", "rev-vdW-DF2": -3.23, "r²SCAN+rVV10": -3.22, "optB88-vdW": -3.38, "RPBE": -1.71, "range": "1.67 eV, 58% of their mean size (0.16 eV without RPBE)", "signs": "agree"}, "formation_energy_eV": {"reaction": "Al(solid) + 5 CH4(g) + 2 HCl(g) → AlCpCl2* + 8.5 H2(g)", "rev-vdW-DF2": 0.42, "r²SCAN+rVV10": 1.0, "optB88-vdW": 0.04, "RPBE": 2.71, "range": "2.67 eV, 256% of their mean size (0.96 eV without RPBE)", "signs": "agree"}, "desorption": {"about": "Whole, by detailed balance with an ideal gas, assuming that every collision sticks with no barrier, on 15 sites a nm². It may react sooner. The adsorbate's atoms vibrate harmonically on a rigid slab, with imaginary modes and those under 50 cm⁻¹ raised to that, which understates the entropy of what is loosely bound.", "°C": [200, 300, 400], "rev-vdW-DF2_zero_point_change_on_adsorbing_eV": -0.09, "free_energy_of_adsorption_at_10_Pa_eV": {"rev-vdW-DF2": [-1.82, -1.51, -1.21], "r²SCAN+rVV10": [-1.81, -1.5, -1.19], "optB88-vdW": [-1.97, -1.66, -1.36], "RPBE": [-0.3, 0.01, 0.31]}, "log10_rate_constant_per_s": {"rev-vdW-DF2": [-15.6, -9.6, -5.3], "r²SCAN+rVV10": [-15.4, -9.4, -5.2], "optB88-vdW": [-17.2, -10.8, -6.4], "RPBE": [0.6, 3.8, 6.0], "range": [17.8, 14.6, 12.4], "range_without_RPBE": [1.8, 1.4, 1.2]}}, "in_rev-vdW-DF2": {"bonded": "Al to 1 Al; C to 1 Al (×4); Cl to 1 Al", "bonds_to_the_slab_Å": {"Al1–Al(s)": [2.68], "C4–Al(s)": [2.03], "C6–Al(s)": [2.05], "C8–Al(s)": [2.03], "C10–Al(s)": [2.04], "Cl12–Al(s)": [2.31]}, "own_bonds_Å": {"Al1–C2": 2.0, "C2–C4": 1.54, "C4–C6": 1.57, "C6–C8": 1.56, "C2–C10": 1.54, "C8–C10": 1.55, "Al1–Cl12": 2.39, "Al1–Cl13": 2.14}, "bader_charge_e": -2.92, "bader_charges_e": {"Al1": 1.85, "C2": -0.61, "C4": -0.6, "C6": -0.62, "C8": -0.62, "C10": -0.6, "Cl12": -0.88, "Cl13": -0.82}, "work_function_eV": {"clean": 4.22, "with_it": 5.07}, "largest_move_of_a_slab_atom_Å": 0.14, "wavenumbers_cm-1": "45 58 85 105 141 176 189 209 242 281 302 369 420 453 496 532 605 666 708 769 830 885 891 924 928 979 993 998 1036 1121 1133 1174 1184 1213 2809 2903 2923 2940 2951", "poses_and_their_eV_above_it_on_the_structures_mesh": [["Al to 1 Al; C to 1 Al (×4); Cl to 1 Al", 0.0], ["Al to 2 Al; C to 1 Al (×4); Cl to 1 Al", 0.03], ["Al to 4 Al and 1 Ni; C to 1 Al (×4); Cl to 1 Al (×2)", 0.09]], "structure_Å": "Al1 0.00 0.00 2.49; C2 1.84 -0.78 2.65; H3 2.02 -0.90 3.74; C4 3.05 -0.10 2.01; H5 3.42 0.76 2.58; C6 4.14 -1.23 1.89; H7 4.83 -1.20 2.75; C8 3.34 -2.57 1.87; H9 3.65 -3.21 2.71; C10 1.85 -2.16 1.96; H11 1.24 -2.92 2.47; Cl12 0.39 2.35 2.31; Cl13 -1.33 -0.21 4.16; Al(s) -1.20 -0.31 0.12; Al(s) 2.80 0.48 0.07; Al(s) 5.18 -1.09 0.13; Al(s) 3.62 -3.51 0.08; Al(s) 1.21 -1.92 0.04; Al(s) 0.38 2.13 0.01"}, "doubts": ["Some of these results are doubtful; see the notes after them."], "notes_on_the_results": {"doubts": ["It has a ring that lies on the slab, and holds its Al by only one carbon, so it's well on the way to splitting.", "In DFT 1 of its 4 starts didn't stay whole, and the lowest of those became AlCl2* + (Cp)*, so this minimum may be a high and short-lived one, whose energy is no guide to how strongly the face binds it."]}, "run_times": ["a search for a fragment's poses with the learned potential PET-MAD (97 atoms): 1,122 s on 16 vCPUs (Intel Xeon).", "relaxations with a learned potential, and not DFT (97 atoms): 18 s on one shared H100.", "rev-vdW-DF2 relaxation of a slab, 5 runs (84 to 97 atoms): 47 to 353 s each on 16 vCPUs (AMD EPYC, Intel Xeon).", "rev-vdW-DF2 single point on a slab, with a search for lower electronic states, 4 runs (84 to 97 atoms): 25 to 516 s each on 16 vCPUs (AMD EPYC, Intel Xeon).", "r²SCAN+rVV10 single point on a slab, with a search for lower electronic states, 2 runs (84 to 97 atoms): 214 to 338 s each on 16 vCPUs (Intel Xeon).", "optB88-vdW single point on a slab, with a search for lower electronic states, 2 runs (84 to 97 atoms): 37 to 47 s each on 16 vCPUs (AMD EPYC).", "RPBE single point on a slab, with a search for lower electronic states, 2 runs (84 to 97 atoms): 36 to 58 s each on 16 vCPUs (AMD EPYC, Intel Xeon).", "rev-vdW-DF2 force constants of an adsorbate by finite differences in the DFT code, 3 runs (97 atoms): 256 to 888 s each on 16 vCPUs (AMD EPYC, Intel Xeon)."]}